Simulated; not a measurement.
{"formula": "Bi3GaS6", "space_group": "Cmc2_1", "property": "surface energy and band edges", "of": {"face": "(1 3 0)", "termination": "half a plane of Bi, with GaS at 0.35 Å beneath it as cut"}, "method": {"name": "r²SCAN+rVV10 on a slab", "program": "dft"}, "notes": ["The cut leaves half of one plane on each side, and a face that ends in a whole plane can have very different values.", "The cut breaks 12.0 Bi–S (2.77 to 2.91 Å) and 1.7 Ga–S (2.28 Å) bonds per nm², for the two new faces together.", "The slab is bare and stoichiometric. A learned potential (PET-OMat) chose its cut and starting positions, from which r²SCAN+rVV10 relaxed it, with its middle held.", "The values leave out spin–orbit coupling.", "The remaining notes are on the crystal's structure and ground state.", "Without spin–orbit coupling, the gap in r²SCAN+rVV10 of a compound of Pb, Bi or Po can be far wider than the real one, as it is in PbTe and Bi₂Te₃.", "With spin–orbit coupling a gap in r²SCAN+rVV10 is usually too narrow, so it needn't be nearer the real one than the gap without."], "caution": "Some of these results are doubtful; see the notes after them.", "values": {"surface_energy_J_per_m2": null, "ionisation_energy_eV": null, "electron_affinity_eV": null}, "structure": {"cell": {"a": 10.984, "b": 13.597, "c": 6.538}, "sites": [["Bi", "4a", 0, 0.1019, 0], ["Bi", "8b", 0.1861, 0.3959, 0.0706], ["Ga", "4a", 0, 0.3022, 0.6146], ["S", "4a", 0, 0.2798, 0.2744], ["S", "4a", 0, 0.4553, 0.7572], ["S", "8b", 0.1608, 0.028, 0.2877], ["S", "8b", 0.1639, 0.2353, 0.7826]], "relaxed_in": "r²SCAN+rVV10", "starting_structure": "a calculated one from the Alexandria database", "slab": {"atoms": 100, "thickness_A": 20.9, "surface_cell": {"a": 6.54, "b": 17.82, "gamma": 90.0}}}, "ground_state": {"method": "r²SCAN+rVV10", "program": "dft", "energy_above_hull_meV_per_atom": 34, "magnetic_order": "none"}, "notes_on_the_results": {"notes": ["More than 3.5 Å below the face, neighbouring atoms move 1.2 Å against each other as the slab relaxes, so it may no longer be a piece of this crystal. So its figures are unreliable, and none is given as a value."], "on_the_method": {"known_error": "None applies, since it gives no value."}}, "run_times": {"this_property": ["The learned potential PET-OMat, first guess at the structure, which DFT may not use (20 atoms): 13 s on 4 vCPUs (AMD EPYC).", "The learned potential PET-OMat, screening and relaxations of candidate slabs, 4 runs (at most 128 atoms): from 2.0 min (1 face) to 10 min (13 faces) on 16 vCPUs (AMD EPYC), summing to 19 min.", "r²SCAN+rVV10 relaxation in a fixed cell, 11 runs (cell with vacuum): from 24 s (40 atoms, 6 k-points, 5 steps) to 2.6 min (100 atoms, 3 k-points, 16 steps) on 16 vCPUs (AMD EPYC), summing to 9.9 min.", "r²SCAN+rVV10 relaxation in a fixed cell (60 atoms, 3 k-points, cell with vacuum, 8 steps): 3.2 min on 4 vCPUs (Intel Xeon Platinum 8488C).", "r²SCAN+rVV10 single point, 18 runs: from 11 s (40 atoms, 4 k-points, cell with vacuum) to 2.5 min (60 atoms, 49 k-points, cell with vacuum) on 16 vCPUs (AMD EPYC), summing to 12 min.", "r²SCAN+rVV10 single point, 6 runs: from 21 s (20 atoms, 48 k-points) to 47 s (40 atoms, 4 k-points, cell with vacuum) on 4 vCPUs, summing to 3.5 min.", "r²SCAN+rVV10 single point with band energies, 6 runs (cell with vacuum): from 65 s (60 atoms, 8 k-points, bands at 14 k-points) to 3.7 min (100 atoms, 8 k-points, bands at 14 k-points) on 16 vCPUs (AMD EPYC), summing to 11 min.", "r²SCAN+rVV10 single point with band energies, 2 runs (20 atoms, bands at 1 k-point): 18 s (16 k-points) and 25 s (36 k-points) on 4 vCPUs (AMD EPYC).", "HSE06 single point with band energies (20 atoms, 36 k-points, bands at 6 k-points): 45 s on 32 vCPUs (AMD EPYC).", "HSE06 single point, 5 runs (cell with vacuum): from 56 s (40 atoms, 4 k-points) to 2.0 min (60 atoms, 2 k-points) on 16 vCPUs (AMD EPYC), summing to 6.3 min.", "Together these used 16 vCPU-hours.", "These runs were for 7 cuts of its faces together."]}}